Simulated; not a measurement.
{"formula": "Cr2FeB2", "space_group": "P4/mbm", "property": "plasma frequency and Fermi velocity", "method": {"name": "r²SCAN", "program": "The DFT code and BoltzTraP2 26.3.1", "known_error": "In our tests on 28 metals, its plasma frequencies missed the measured ones by 13% in the median and were mostly too high, most of all in the magnets Fe and FeSn, at 1.7 and 2.6 times the measured."}, "notes": ["BoltzTraP2 interpolated the bands from 294 irreducible k-points. The sums over the Fermi surface are at 300 K, without spin–orbit coupling. The plasma frequency is Drude's, unscreened. All electrons are taken to have one mean free path λ, which isn't calculated. Correlations that make electrons heavier are left out.", "These are the figures of the magnetic order that is given, and can change much with that order.", "The remaining notes are on the crystal's structure and ground state.", "r²SCAN puts the magnetic metals Cr, Fe and Co too low in energy beside many of their compounds, so one that has been made can seem unstable, most of all where that element is among its competing phases.", "r²SCAN can give a metal moments that are too large, or that the real one lacks, and can choose the wrong order."], "caution": "The crystal's structure or ground state is in some doubt; see the notes after the results.", "values": {"plasma_frequency_eV": 2.99, "rms_fermi_velocity_1e5_m_per_s": 2.47, "resistivity_times_mean_free_path_1e-16_ohm_m2": 14.4, "lowest_plasma_frequency_eV": 2.83, "highest_plasma_frequency_eV": 3.06, "resistivity_times_mean_free_path_along_best_axis_1e-16_ohm_m2": 14.3, "resistivity_times_mean_free_path_along_worst_axis_1e-16_ohm_m2": 14.5}, "structure": {"cell": {"a": 5.508, "c": 2.896}, "sites": [["Cr", "4g", 0.1743, 0.6743, 0], ["Fe", "2b", 0, 0, 0.5], ["B", "4h", 0.3855, 0.8855, 0.5]], "relaxed_in": "r²SCAN", "starting_structure": "a calculated one from the Alexandria database"}, "ground_state": {"method": "r²SCAN", "program": "dft", "energy_above_hull_meV_per_atom": 26, "magnetic_order": "antiferromagnetic"}, "notes_on_the_results": {"notes": ["The plasma frequency is 3.06 eV in the ab plane and 2.83 along c, with a root mean square of 2.99. On their own k-mesh, these sums have 0.49 states per eV and atom at the Fermi level.", "The resistivity times λ is 14.3 × 10⁻¹⁶ Ω m² in the ab plane and 14.5 along c, with a harmonic mean of 14.4.", "The remaining notes are on the crystal's structure and ground state.", "Against the structure on which the magnetic orders were first compared, the lowest one's relaxation strains the crystal by up to 1.2%."]}, "run_times": {"this_property": ["r²SCAN single point with band energies, 5 runs (20 atoms, 490 k-points, spin-polarised): from 24 s (bands at 54 k-points) to 51 s (bands at 320 k-points) on 16 vCPUs (AMD EPYC), summing to 3.1 min.", "BoltzTraP2, band interpolation and Boltzmann transport, 3 runs (20 atoms, 18 bands): from 4 s (54 irreducible k-points) to 5 s (294 irreducible k-points) on 4 vCPUs (AMD EPYC), summing to 14 s.", "Together these used 51 vCPU-minutes."]}}